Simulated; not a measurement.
{"formula": "Li2Nb2SeS3", "space_group": "P3m1", "property": "phonon spectrum", "method": {"name": "harmonic phonons by finite displacements in r²SCAN", "program": "The DFT code for the forces and phonopy 4.13 for the interpolation, with our own scripts for the force constants and sums", "known_error": "In our tests of r²SCAN on insulators without moments, the highest optical frequency at Γ, without any longitudinal shift, was typically 1.3% from the measured one (91 crystals) and the entropy at 298 K 1.2% (62), with nine in ten within about 6 and 4%, but one soft polar mode was 30% too low."}, "notes": ["The force constants are from frozen waves at 4 distinct wavevectors, on a superlattice that is at least 6 Å across.", "The LO–TO splitting is from Born charges and ε∞ found by perturbation theory with r²SCAN.", "The optical frequencies at Γ are without the shift of the longitudinal modes.", "On a superlattice under 10 Å across the displacements may be off by 5% or more, since it has few of the long waves on which they rest.", "The sums over the modes are given whether or not the crystal survives to each temperature, and leave out anharmonicity and thermal expansion.", "An instability between the calculated wavevectors could be missed, as could a weak one to a uniform strain.", "The Debye temperature is that of a Debye spectrum with the same mean frequency, and can lie far from the usual one, which rests on the sound waves.", "The dispersion's lines are in the reciprocal axes of the conventional cell, and run from Γ up to the wave that doubles the primitive cell. A point with * is interpolated, which is least sure for the lowest branches, and can make a real mode imaginary. At ζ = 0 the longitudinal modes have their shift for that direction. On a superlattice under 10 Å across, a low mode with * can be off by half or more, as one was in our test of HfVGe."], "structure": {"cell": {"a": 3.406, "c": 13.083}, "sites": [["Li", "1a", 0, 0, 0], ["Li", "1a", 0, 0, 0.4902], ["Nb", "1a", 0, 0, 0.2431], ["Nb", "1a", 0, 0, 0.7324], ["Se", "1b", "1/3", "2/3", 0.8625], ["S", "1b", "1/3", "2/3", 0.6137], ["S", "1c", "2/3", "1/3", 0.1235], ["S", "1c", "2/3", "1/3", 0.3623]], "relaxed_in": "r²SCAN", "starting_structure": "a calculated one from the Open Quantum Materials Database"}, "values": {"has_imaginary_modes": false, "highest_frequency_cm-1": 453, "optical_frequencies_at_gamma_cm-1": [55, 55, 91, 182, 182, 226, 226, 228, 228, 263, 277, 277, 327, 331, 331, 347, 347, 350, 384, 404, 447], "highest_longitudinal_frequency_at_gamma_cm-1": 453, "frequencies_at_zone_boundary_cm-1": {"A": [35, 35, 40, 40, 59, 66, 187, 187, 213, 213, 238, 238, 265, 276, 276, 332, 332, 347, 347, 347, 380, 401, 438, 453], "M": [125, 149, 149, 163, 178, 199, 213, 221, 243, 244, 253, 275, 287, 289, 293, 308, 317, 323, 331, 333, 336, 348, 354, 361], "L": [125, 149, 150, 164, 177, 198, 214, 222, 236, 250, 252, 278, 284, 291, 292, 307, 318, 324, 330, 333, 336, 349, 354, 361]}, "dispersion_cm-1": {"(ζ, 0, 0)": {"ζ = 0": [0, 0, 0, 55, 55, 91, 182, 182, 226, 228, 228, 241, 263, 277, 277, 327, 331, 332, 347, 348, 350, 384, 404, 447], "ζ = 1/8*": [47, 51, 74, 75, 90, 91, 187, 199, 229, 230, 239, 247, 262, 279, 287, 313, 329, 331, 339, 345, 350, 376, 387, 393], "ζ = 1/4*": [88, 99, 109, 114, 127, 148, 197, 217, 235, 236, 247, 263, 274, 285, 288, 294, 313, 328, 336, 341, 346, 359, 365, 370], "ζ = 3/8*": [115, 133, 138, 154, 159, 187, 208, 221, 241, 242, 251, 276, 283, 291, 291, 299, 314, 325, 333, 335, 340, 350, 355, 362], "ζ = 1/2": [125, 149, 149, 163, 178, 199, 213, 221, 243, 244, 253, 275, 287, 289, 293, 308, 317, 323, 331, 333, 336, 348, 354, 361]}, "(ζ, ζ, 0)": {"ζ = 0": [0, 0, 0, 55, 55, 91, 182, 182, 226, 228, 228, 241, 263, 277, 277, 327, 331, 332, 347, 348, 350, 384, 404, 447], "ζ = 1/6*": [106, 111, 126, 128, 135, 160, 205, 219, 237, 241, 248, 267, 277, 287, 288, 291, 313, 327, 335, 340, 345, 353, 360, 366], "ζ = 1/4*": [141, 149, 156, 169, 175, 192, 222, 227, 244, 253, 258, 274, 282, 289, 293, 301, 306, 325, 329, 335, 337, 345, 354, 358], "ζ = 1/3*": [154, 158, 168, 185, 199, 200, 222, 237, 238, 261, 277, 277, 278, 283, 288, 294, 307, 326, 326, 330, 339, 344, 353, 356], "ζ = 1/2": [125, 149, 149, 163, 178, 199, 213, 221, 243, 244, 253, 275, 287, 289, 293, 308, 317, 323, 331, 333, 336, 348, 354, 361]}, "(0, 0, ζ)": {"ζ = 0": [0, 0, 0, 55, 55, 91, 182, 182, 226, 226, 228, 228, 263, 277, 277, 331, 331, 347, 347, 349, 378, 401, 438, 453], "ζ = 1/8*": [10, 10, 17, 54, 54, 89, 183, 183, 222, 222, 231, 231, 264, 277, 277, 331, 331, 347, 347, 349, 379, 401, 438, 453], "ζ = 1/4*": [20, 20, 33, 50, 50, 83, 184, 184, 218, 218, 235, 235, 264, 277, 277, 331, 331, 347, 347, 348, 379, 401, 438, 453], "ζ = 3/8*": [29, 29, 45, 45, 48, 74, 186, 186, 214, 214, 237, 237, 265, 276, 276, 332, 332, 347, 347, 347, 380, 401, 438, 453], "ζ = 1/2": [35, 35, 40, 40, 59, 66, 187, 187, 213, 213, 238, 238, 265, 276, 276, 332, 332, 347, 347, 347, 380, 401, 438, 453]}}, "density_of_states": {"bin_width_cm-1": 25, "percent_of_modes": [0, 0, 1, 3, 4, 6, 6, 5, 7, 10, 7, 14, 7, 18, 9, 1, 0, 0]}, "mean_frequency_cm-1": 256, "mean_frequency_by_element_cm-1": {"Li": 276, "Nb": 217, "Se": 184, "S": 292}, "debye_temperature_of_the_mean_frequency_K": 491, "widest_gap_cm-1": 0, "zero_point_energy_meV_per_atom": 47.6, "vibrational_free_energy_meV_per_atom": {"50 K": 47, "100 K": 46, "200 K": 36, "298 K": 16, "600 K": -84, "1000 K": -275}, "vibrational_entropy_J_per_K_mol_atoms": {"50 K": 1.0, "100 K": 4.9, "200 K": 15.0, "298 K": 23.1, "600 K": 39.3, "1000 K": 51.8}, "isochoric_heat_capacity_J_per_K_mol_atoms": {"50 K": 2.6, "100 K": 9.7, "200 K": 18.7, "298 K": 21.8, "600 K": 24.1, "1000 K": 24.6}, "isochoric_specific_heat_at_298_K_J_per_g_K": 0.465, "mean_on_site_force_constant_N_per_m": {"Li": 32, "Nb": 305, "Se": 176, "S": 172}, "rms_displacement_along_one_axis_at_298_K_Å": {"Li": 0.132, "Nb": 0.062, "Se": 0.07, "S": 0.072}, "rms_displacement_along_one_axis_at_0_K_Å": {"Li": 0.095, "Nb": 0.033, "Se": 0.037, "S": 0.045}, "rms_displacement_by_axis_at_298_K_Å": {"Li": {"c": 0.123, "perpendicular to c": 0.136}, "Nb": {"c": 0.061, "perpendicular to c": 0.062}, "Se": {"c": 0.068, "perpendicular to c": 0.071}, "S": {"c": 0.069, "perpendicular to c": 0.073}}}, "ground_state": {"method": "r²SCAN", "program": "dft", "energy_above_hull_meV_per_atom": 7, "magnetic_order": "none"}, "notes_on_the_results": {"notes": ["The zone's boundary is listed only where a wave doubles the cell. The softest mode there has 46% of its kinetic energy on Nb, 38% on Se and 15% on S, and moves the atoms mostly perpendicular to c.", "The spectrum has no gap wider than 6 cm⁻¹.", "The remaining notes are on the crystal's structure and ground state.", "At its size, the gap in r²SCAN is typically 20 to 40% too narrow, by our tests, and can be under half the real one."]}, "run_times": {"this_property": ["r²SCAN single point (8 atoms, 576 k-points): 15 s on 4 vCPUs (AMD EPYC).", "r²SCAN single point, 56 runs: from 17 s (8 atoms, 576 k-points) to 65 s (16 atoms, 288 k-points) on 16 vCPUs (Intel Xeon), summing to 34 min.", "r²SCAN DFPT permittivity and Born charges with their ground state (8 atoms, 225 k-points, further k-points of its own for the field's response): 32 s on 16 vCPUs (Intel Xeon).", "phonopy, phonon spectrum and thermal properties from given force constants (8 atoms): 2 s on 4 vCPUs (AMD EPYC).", "phonopy, phonon density of states from given force constants (8 atoms): 2 s on 4 vCPUs (AMD EPYC).", "phonopy, phonon dispersion from given force constants (8 atoms): 1 s on 4 vCPUs (AMD EPYC).", "Together these used 9.3 vCPU-hours."]}}